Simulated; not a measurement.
{"formula": "BaAgAu2Zn", "space_group": "I-4m2", "property": "Mössbauer parameters", "of": {"nucleus": "197Au"}, "method": {"name": "r²SCAN", "program": "dft", "known_error": "Those of linear gold(I) were 11 to 38% too small, and those of square-planar gold(III) up to 1.9 mm/s off, most of all where the measured one is near zero."}, "notes": ["Spin–orbit coupling is left out, which can move the gradients at and beside Au. In our tests it moved some heavy elements' by next to nothing, and Bi's in Bi₂Se₃ by over half.", "The line was fitted to shifts from −1.47 to +2.45 mm/s, so one outside that range may be further off."], "values": {"sites": {"Au": {"isomer_shift_mm_per_s": null, "quadrupole_splitting_mm_per_s": -1.98, "Vzz_1e21_V_per_m2": -18.5, "asymmetry": 0.23, "Vzz_axis": "along c (towards a neighbouring Au)"}}}, "structure": {"cell": {"a": 4.475, "c": 11.85}, "sites": [["Ba", "2a", 0, 0, 0], ["Ag", "2c", 0, 0.5, 0.25], ["Au", "4e", 0, 0, 0.3825], ["Zn", "2d", 0, 0.5, 0.75]], "relaxed_in": "r²SCAN", "starting_structure": "a calculated one from the Alexandria database"}, "ground_state": {"method": "r²SCAN", "program": "dft", "energy_above_hull_meV_per_atom": 69, "magnetic_order": "none"}, "notes_on_the_results": {"notes": ["The parameters are for atoms at rest. Velocities are for the γ ray of 77.3 keV. The splitting has the sign of eQVzz, for the ground level's tabulated quadrupole moment Q of +547 mb (Stone, IAEA, INDC(NDS)-0833, 2021).", "At Au the isomer shift comes out as +4.81 mm/s.", "By Löwdin's projections in the DFT code, Au's d orbitals hold 9.76 electrons, and dxy + dx²−y² − (dxz + dyz)/2 − dz² is 0.00, with z along the axis of Vzz. These counts move charge from anions to cations, so they compare only between sites with like neighbours, and to about 0.03 electron. A positive imbalance makes Vzz more positive, but uneven p orbitals, which aren't counted, often outweigh it.", "The isomer shift is against a source in Pt, from the density at the nucleus by a straight line that is fitted to the measured shifts of 12 sites. It misses those by nearly a fifth of their range, so the shift isn't given as a value."]}, "run_times": {"this_property": ["r²SCAN single point with electric field gradients (5 atoms, 3,888 k-points): 65 s on 4 vCPUs (Intel Xeon).", "r²SCAN single point with electric field gradients on a coarser k-mesh as a check (5 atoms, 1,600 k-points): 1.7 min on 4 vCPUs (Intel Xeon).", "r²SCAN single point (5 atoms, 864 k-points): 23 s on 4 vCPUs (AMD EPYC).", "Together these used 13 vCPU-minutes."]}}